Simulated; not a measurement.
{"title": "Pd dissolved in hexagonal NbN", "series": ["Guests in hexagonal NbN, between the sites", "Guests in hexagonal NbN, on the N site", "Guests in hexagonal NbN, on the Nb site", "Pd in conducting nitrides, between the sites", "Pd in conducting nitrides, on a metal's site", "Pd in conducting nitrides, on a non-metal's site"], "method": "Plane-wave PAW DFT in our DFT code, in a neutral periodic cell of the ideal crystal, of fixed size, at 0 K, with no zero-point energy or spin–orbit coupling. The learned potential PET-OMat-S 1.0 proposed starting structures, and gives none of the values. r²SCAN relaxed them with quicker settings: a 2×2×2 k-mesh, a smearing of 0.2 eV, coarser grids, larger cores for a host's late metals, and plane waves that fade out around 390 eV. r²SCAN's energies are single points at those structures, on a 6×6×6 mesh (interpolated from a coarser one) with that cutoff at 510 eV and a search for lower electronic and magnetic states, and are extrapolated from a smearing of 0.1 eV to none. PBEsol, RPBE and optB86b-vdW gave single points on the coarse mesh, with spin only where r²SCAN has moments and with those structures stretched to each one's own lattice, and take r²SCAN's correction for the mesh.", "definitions": "A solution energy is that of putting one guest atom in the crystal, and is positive where that costs energy. The guest comes from face-centred cubic Pd. A removed host atom goes to a reservoir at either of two limits. Each is where the host meets that pure element (body-centred cubic Nb; N₂ gas) or, if that comes first, where the other element's vacancies cost nothing. Each method has its own limits, which are named as in r²SCAN. These are outer bounds, which ignore antisites, the host's other compounds and any that the guest would form. A relaxation volume is by how much the defect would swell the crystal at a fixed shape (which the bulk modulus also assumes), from the cell's pressure. The strain energy is roughly what that swelling would take off the solution energy, and hasn't been taken off. A route's highest saddle includes the making of any vacancy, and so is its activation energy in equilibrium, along its easiest direction. Routes and sites that aren't listed aren't compared, and may be lower.", "known_errors": "These solution energies haven't been checked against measurements. Interstitials' barriers in compounds haven't been checked against measurements. In compounds, activation energies were on average 51% off the measured ones, and 9 of 10 were too high. That misses our mark for the values. In tests, a final mesh 1.6 times as dense moved 9 solution energies by 0.03 eV on average (0.9% of their size, and 0.06 eV at most). Cells of twice the size moved 15 solution energies by 0.05 eV on average (1.4% of their size, and 0.19 eV at most). VASP in our DFT code's place moved 9 solution energies by 0.01 eV on average (0.3% of their size, and 0.03 eV at most).", "doubts": ["Some of these results are doubtful; see the notes after them."], "host": {"name": "hexagonal NbN", "structure": "WC type", "space_group": "P-6m2 (187)", "r²SCAN lattice constants, Å": [2.953, 2.953, 2.876], "r²SCAN bulk modulus, GPa": 332, "supercell": "128 sites, at least 11.5 Å from their images", "formation energy, eV per atom": {"r²SCAN": -1.33, "PBEsol": -1.33, "RPBE": -0.95, "optB86b-vdW": -1.34}, "r²SCAN mean Bader charges, e": {"Nb": 1.59, "N": -1.59}, "r²SCAN chemical potentials, in eV from the pure elements'": {"Nb-rich": {"Nb": 0.0, "N": -2.66}, "N-rich": {"Nb": -2.66, "N": 0.0}}}, "sites": {"on the Nb site": {"solution energy, eV": {"against pure Nb": {"r²SCAN": 4.08, "PBEsol": 3.85, "RPBE": 3.66, "optB86b-vdW": 3.88}, "Nb-rich": {"r²SCAN": 4.08, "PBEsol": 3.85, "RPBE": 3.66, "optB86b-vdW": 3.88}, "N-rich": {"r²SCAN": 1.42, "PBEsol": 1.19, "RPBE": 1.75, "optB86b-vdW": 1.21}}, "agreement": "r²SCAN, PBEsol, RPBE and optB86b-vdW put its value against pure Nb from 3.66 to 4.08 eV, a spread of 10% of r²SCAN's value.", "in r²SCAN": {"guest's nearest atoms' distances, Å": {"N": [2.38, 2.39, 2.39, 2.4, 2.4, 2.4], "Nb": [2.8, 2.81, 2.93, 2.93, 2.93, 2.93, 2.93, 2.93]}, "guest's Bader charge, e": 0.03, "guest's Bader volume, Å³": 14.7, "guest's moment, μB": 0.0, "relaxation volume, Å³": 0.5, "those distances in the perfect crystal, Å": {"N": [2.23, 2.23, 2.23, 2.23, 2.23, 2.23], "Nb": [2.88, 2.88]}, "guest's distance from the site, Å": 0.01, "largest move of a host atom, Å": 0.17, "strain energy of the fixed cell, eV": 0.0, "atoms around the guest (x y z from it, Å)": "N 0.00 1.84 -1.51; N -1.60 -0.93 -1.51; N 1.60 -0.93 -1.52; N 0.00 1.84 1.53; N -1.60 -0.93 1.53; N 1.60 -0.92 1.53; Nb 0.00 0.00 -2.80; Nb 0.00 0.00 2.81; Nb -1.44 2.55 0.01; Nb -2.93 -0.03 0.01; Nb 1.44 2.55 0.01; Nb -1.48 -2.52 0.01; Nb 2.93 -0.03 0.01; Nb 1.49 -2.52 0.01"}}, "on the N site": {"solution energy, eV": {"against pure N": {"r²SCAN": 9.33, "PBEsol": 9.29, "RPBE": 8.34, "optB86b-vdW": 9.17}, "Nb-rich": {"r²SCAN": 6.67, "PBEsol": 6.63, "RPBE": 6.43, "optB86b-vdW": 6.5}, "N-rich": {"r²SCAN": 9.33, "PBEsol": 9.29, "RPBE": 8.34, "optB86b-vdW": 9.17}}, "agreement": "r²SCAN, PBEsol, RPBE and optB86b-vdW put its value against pure N from 8.34 to 9.33 eV, a spread of 11% of r²SCAN's value.", "in r²SCAN": {"guest's nearest atoms' distances, Å": {"Nb": [2.4, 2.4, 2.4, 2.4, 2.4, 2.4], "N": [2.93, 2.93, 2.99, 2.99, 2.99, 2.99, 3.0, 3.0]}, "guest's Bader charge, e": -0.87, "guest's Bader volume, Å³": 14.9, "guest's moment, μB": 0.0, "relaxation volume, Å³": 15.4, "those distances in the perfect crystal, Å": {"Nb": [2.23, 2.23, 2.23, 2.23, 2.23, 2.23], "N": [2.88, 2.88]}, "guest's distance from the site, Å": 0.0, "largest move of a host atom, Å": 0.18, "strain energy of the fixed cell, eV": 0.18, "atoms around the guest (x y z from it, Å)": "Nb 0.00 -1.85 1.53; Nb 1.60 0.93 1.53; Nb 0.00 -1.85 -1.53; Nb -1.60 0.93 1.53; Nb 1.60 0.93 -1.53; Nb -1.60 0.93 -1.53; N 0.00 0.00 2.93; N 0.00 0.00 -2.93; N 1.47 -2.61 0.00; N 2.99 0.03 0.00; N -1.47 -2.61 0.00; N 1.52 2.58 0.00; N -3.00 0.03 0.00; N -1.52 2.58 0.00"}}, "added, as an interstitial": {"solution energy, eV": {"r²SCAN": 11.18, "PBEsol": 11.09, "RPBE": 10.69, "optB86b-vdW": 11.0}, "agreement": "r²SCAN, PBEsol, RPBE and optB86b-vdW put it from 10.69 to 11.18 eV, a spread of 4% of r²SCAN's value.", "in r²SCAN": {"form": "The guest lies off the sites, 1.62 Å from the nearest.", "guest's nearest atoms' distances, Å": {"N": [1.96, 1.96, 2.07], "Nb": [2.35, 2.35, 2.47, 2.47, 2.47, 2.47]}, "guest's Bader charge, e": -0.48, "guest's Bader volume, Å³": 12.5, "guest's moment, μB": 0.0, "relaxation volume, Å³": 23.2, "atoms around the guest (x y z from it, Å)": "N 1.43 1.34 0.00; N -0.43 -1.91 0.00; N -1.80 1.03 0.00; Nb 1.49 -0.87 -1.59; Nb 1.49 -0.87 1.59; Nb -0.15 1.96 -1.50; Nb -0.15 1.96 1.50; Nb -1.77 -0.85 -1.50; Nb -1.77 -0.85 1.50; N 2.81 -1.63 0.00; N 1.35 0.95 -2.90; N 1.35 0.95 2.90; N -0.15 -1.65 -2.90; N -0.15 -1.65 2.90; N -1.64 0.94 -2.88; N -1.64 0.94 2.88", "strain energy of the fixed cell, eV": 0.4}}}, "compared": {"Nb-rich": {"lowest of these sites": {"r²SCAN": "Nb site", "PBEsol": "Nb site", "RPBE": "Nb site", "optB86b-vdW": "Nb site"}, "each route's highest saddle over the guest on its lowest site, eV": {"as an interstitial": {"r²SCAN": 9.22, "PBEsol": 9.21, "RPBE": 8.74, "optB86b-vdW": 9.1}, "by Nb vacancies": {"r²SCAN": 5.65, "PBEsol": 5.85, "RPBE": 4.98, "optB86b-vdW": 5.81}, "by N vacancies": {"r²SCAN": 7.28, "PBEsol": 7.0, "RPBE": 6.86, "optB86b-vdW": 6.94}}, "lowest of these routes": {"r²SCAN": "by Nb vacancies", "PBEsol": "by Nb vacancies", "RPBE": "by Nb vacancies", "optB86b-vdW": "by Nb vacancies"}}, "N-rich": {"lowest of these sites": {"r²SCAN": "Nb site", "PBEsol": "Nb site", "RPBE": "Nb site", "optB86b-vdW": "Nb site"}, "each route's highest saddle over the guest on its lowest site, eV": {"as an interstitial": {"r²SCAN": 11.87, "PBEsol": 11.87, "RPBE": 10.65, "optB86b-vdW": 11.77}, "by Nb vacancies": {"r²SCAN": 3.0, "PBEsol": 3.19, "RPBE": 3.08, "optB86b-vdW": 3.14}, "by N vacancies": {"r²SCAN": 15.25, "PBEsol": 14.99, "RPBE": 12.59, "optB86b-vdW": 14.95}}, "lowest of these routes": {"r²SCAN": "by Nb vacancies", "PBEsol": "by Nb vacancies", "RPBE": "by Nb vacancies", "optB86b-vdW": "by Nb vacancies"}}}, "notes_on_the_results": {"doubts": ["The route by N vacancies has doubts, which its own record lists."]}, "run_times": ["r²SCAN relaxation of the perfect supercell, in our DFT code (128 atoms): 78 s on 16 vCPUs (AMD EPYC).", "r²SCAN single points at the full cutoff, on the fine mesh with a search for lower electronic states, and on the coarse mesh, in our DFT code (128 atoms): 542 s on 16 vCPUs (AMD EPYC).", "single points in PBEsol, RPBE, optB86b-vdW, in our DFT code (128 atoms): 111 s on 8 vCPUs (AMD EPYC).", "relaxations of a reference crystal or molecule in each functional, in our DFT code, 8 runs (1 to 2 atoms): 7 to 22 s each on 8 vCPUs (AMD EPYC, Intel Xeon).", "a search for single sites' forms with the learned potential PET-OMat-S 1.0, which only proposes structures, 2 runs (128 atoms): 72 to 77 s each on 4 vCPUs (AMD EPYC).", "r²SCAN relaxations of one site, in our DFT code, 2 runs (128 atoms): 106 to 126 s each on 8 vCPUs (AMD EPYC 9755, Intel Xeon 6975P-C).", "r²SCAN single points at the full cutoff, on the fine mesh with a search for lower electronic states, and on the coarse mesh, in our DFT code, 6 runs (128 to 129 atoms): 32 to 40 s each on one H100.", "single points in PBEsol, RPBE, optB86b-vdW, in our DFT code, 3 runs (128 to 129 atoms): 11 to 35 s each on one H100.", "a search for forms and paths with the learned potential PET-OMat-S 1.0, which only proposes structures, 2 runs (129 atoms): 1,512 to 2,390 s each on 8 vCPUs (AMD EPYC).", "a stretch of the search for the lowest path, which is many r²SCAN relaxations and elastic bands, in our DFT code (129 atoms): 792 s on one H100."]}